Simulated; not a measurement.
{"formula": "Pt8Al2Ge", "space_group": "C2/m", "property": "orbital make-up of the electronic states", "method": {"name": "r²SCAN, with Löwdin's projections of the states", "program": "our DFT code", "known_error": "In our tests on 61 crystals, our DFT code and VASP agreed within 0.05 eV on a centre and 1 point on a share nine times in ten, but another choice of orbitals often changes a share by 10 to 60% of itself, and typically moves a centre by 0.1 eV, or by 0.3 for an early metal's d and 0.7 for a metal's p."}, "notes": ["Our DFT code projects the states on free atoms' orbitals, made orthogonal by Löwdin's method, and our own script averages over energy, so counts and shares are approximate.", "A shell's centre is the mean energy of the middle 80% of its filled states, over all its element's atoms, and its marks are the means around their 10% and 90% points. Its count includes its share of the bonds, so a formally empty shell has one too.", "Energies are from the Fermi level, and states are counted down to −12 eV, or −17 for Al 3p, Ge 4s and Ge 4p. A shell may have gaps between its marks, so its centre is a mean and needn't be a level. Weight in a distant band can pull a mark far out, and the centre too.", "Densities of states are of both spins, and are converged to about 5%, except beside narrow peaks and in dips. Those at the Fermi level are averaged over about 0.1 eV, so beside a steep edge they take in its tail.", "The rest of the states lies in shells that aren't named, such as most elements' outer s, or in no orbital, as between the atoms. Most metals' empty p shells aren't projected on, so their neighbours' counts and shares take in part of that weight.", "These states are calculated without spin–orbit coupling, which would split Pt 5d."], "structure": {"cell": {"a": 16.217, "b": 3.954, "c": 5.488, "beta": 105.59}, "sites": [["Pt", "4i", 0.1054, 0, 0.4296], ["Pt", "4i", 0.1489, 0, 0.9675], ["Pt", "4i", 0.281, 0, 0.6928], ["Pt", "4i", 0.4735, 0, 0.2511], ["Al", "4i", 0.3161, 0, 0.2703], ["Ge", "2a", 0, 0, 0]], "relaxed_in": "r²SCAN", "starting_structure": "a calculated one from the Alexandria database"}, "values": {"filled_shells": {"Pt 5d": {"electrons_per_atom": 9.0, "centre_eV": -3.36, "lower_mark_eV": -5.8, "upper_mark_eV": -1.1}, "Al 3p": {"electrons_per_atom": 2.2, "centre_eV": -4.7, "lower_mark_eV": -7.6, "upper_mark_eV": -1.2}, "Ge 4s": {"electrons_per_atom": 1.4, "centre_eV": -10.31, "lower_mark_eV": -11.5, "upper_mark_eV": -3.7}, "Ge 4p": {"electrons_per_atom": 2.8, "centre_eV": -5.17, "lower_mark_eV": -7.3, "upper_mark_eV": -1.6}}, "states_at_the_fermi_level_per_eV_per_atom": 0.38, "mean_states_per_eV_per_atom_in_ranges_from_the_fermi_level": {"−1.5 to 0 eV": 0.83, "−0.3 to 0 eV": 0.49, "0 to 0.3 eV": 0.35, "0 to 1.5 eV": 0.3}, "shares_at_the_fermi_level_percent": {"Pt 5d": 73, "Al 3p": 9, "Ge 4p": 3, "Ge 4s": 1, "the rest": 13}, "states_at_the_fermi_level_per_eV_per_atom_of_its_element": {"Pt 5d": 0.38, "Al 3p": 0.18, "Ge 4s": 0.062, "Ge 4p": 0.14}}, "ground_state": {"method": "r²SCAN", "program": "our DFT code", "energy_above_hull_meV_per_atom": 77, "magnetic_order": "none"}, "notes_on_the_results": {"notes": ["Within 1.5 eV of the Fermi level the density of states, per eV and atom and averaged over about 0.1 eV, is highest (1.36) at −1.35 eV. Within 1.5 eV of the Fermi level it is lowest (0.23) at +1.10 eV."]}, "run_times": {"this_property": ["Our DFT code, r²SCAN single point with density of states (11 atoms, 567 k-points, 3,757-point k-mesh for the density of states): 2.8 min on 16 vCPUs (Intel Xeon)."]}}